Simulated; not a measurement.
{"material": "amorphous Co₄₀Fe₄₀Hf₂₀", "nominal_atomic_percent": {"Co": 40.0, "Fe": 40.0, "Hf": 20.0}, "how_its_cells_were_made": "The learned potential PET-OMat-S 1.0 cooled 4 melts of about 100 atoms (starting temperature 1800 to 2100 K) at 14 to 17 K/ps, with its pressure corrected to DFT's, to 45% of their starting temperature, and then to 300 K in a few ps. VASP, in r²SCAN at one k-point, with collinear spin from a ferromagnetic start, then relaxed each glass's atoms and volume at 0 K. So fast a quench leaves more disorder than a real glass has, and the composition may really crystallise or unmix.", "cell": "Number 1 of 4. One cell's values scatter about the glass's.", "atoms_in_the_cell": {"Co": 40, "Fe": 40, "Hf": 20}, "structure": {"method": "A learned potential's quench, relaxed in r²SCAN by VASP.", "cubic_cell_side_angstrom": 10.992, "positions_angstrom": {"Co": [[7.26, 0.66, 3.84], [1.43, 0.64, 4.54], [6.15, 9.62, 4.4], [3.66, 3.06, 6.94], [9.09, 2.37, 6.04], [5.84, 2.19, 2.62], [9.88, 9.07, 6.32], [3.4, 0.9, 10.36], [8.01, 8.18, 0.7], [3.55, 1.7, 1.56], [7.54, 1.92, 7.91], [8.09, 4.31, 6.88], [10.76, 4.07, 2.19], [10.87, 9.38, 9.13], [6.45, 8.07, 9.66], [0.06, 0.7, 9.67], [2.41, 4.38, 2.03], [4.57, 8.58, 2.87], [5.83, 3.63, 8.04], [4.59, 3.96, 1.56], [7.9, 1.3, 1.35], [2.75, 5.35, 10.27], [10.82, 7.37, 8.07], [4.96, 4.91, 5.77], [9.86, 4.95, 4.76], [3.79, 3.13, 9.52], [1.25, 0.54, 0.65], [9.11, 5.7, 8.77], [3.73, 10.41, 7.91], [7.57, 8.19, 5.83], [3.25, 1.0, 6.06], [1.46, 7.7, 9.99], [1.78, 3.93, 8.37], [4.54, 0.44, 3.84], [9.98, 2.17, 0.67], [6.64, 10.8, 8.38], [2.04, 10.12, 9.55], [0.34, 6.55, 3.35], [10.68, 2.48, 4.13], [7.15, 10.35, 10.76]], "Fe": [[7.76, 10.78, 6.24], [7.42, 7.95, 3.25], [9.1, 6.58, 6.61], [4.99, 10.21, 9.9], [10.9, 4.98, 6.94], [3.55, 6.7, 1.06], [9.97, 7.41, 10.55], [5.47, 10.92, 1.69], [5.4, 0.06, 6.13], [4.87, 1.45, 8.11], [1.95, 6.28, 8.07], [5.57, 7.29, 4.9], [7.37, 3.84, 0.97], [8.5, 1.19, 9.98], [9.9, 8.5, 2.23], [2.34, 10.75, 2.72], [4.01, 5.11, 8.09], [10.08, 0.43, 5.3], [7.73, 10.06, 2.08], [2.12, 1.52, 8.51], [5.67, 8.53, 0.76], [8.76, 9.69, 4.24], [0.32, 5.4, 9.54], [9.49, 7.41, 4.45], [1.11, 4.5, 4.15], [2.36, 8.55, 7.73], [5.59, 8.88, 7.15], [9.54, 10.13, 0.03], [0.34, 9.42, 4.26], [9.55, 0.4, 7.81], [7.75, 6.18, 10.57], [7.52, 5.68, 4.82], [2.48, 4.89, 6.09], [1.31, 2.17, 2.49], [7.69, 3.9, 9.46], [3.79, 6.98, 6.54], [5.86, 4.33, 3.64], [1.83, 8.28, 2.82], [0.65, 9.21, 0.76], [9.65, 4.45, 0.03]], "Hf": [[0.89, 6.24, 1.02], [0.99, 10.47, 6.95], [5.98, 6.26, 2.05], [10.27, 0.29, 2.55], [8.36, 3.09, 3.41], [6.22, 2.51, 5.61], [5.88, 1.91, 10.69], [8.42, 8.78, 8.46], [3.44, 2.93, 4.1], [6.49, 6.28, 7.59], [10.11, 3.01, 8.67], [1.46, 3.1, 10.91], [3.23, 9.45, 0.74], [0.98, 2.56, 6.23], [4.03, 7.63, 9.36], [5.39, 5.07, 10.36], [3.34, 9.29, 5.08], [3.33, 6.16, 3.79], [0.97, 7.19, 5.71], [8.94, 5.95, 2.19]]}}, "density": {"method": "The volume that VASP's r²SCAN gave after the learned potential's quench.", "known_error": "Against 31 measured amorphous metals it was 3% high on average, and its root-mean-square error in a change was 9%.", "g_per_cm3": 10.2}}